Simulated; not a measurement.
{"formula": "LuNi", "space_group": "Pnma", "property": "relaxed structure and ground state", "method": {"name": "LDA", "program": "dft", "in_general": "The crystal is relaxed with density functional theory in a plane-wave PAW code, using LDA, the local density approximation, with spin. DFT starts from a learned potential's guess (PET-MAD or PET-OMat) where that lies near the starting structure, and from the starting structure too where the guess goes far. A few collinear magnetic orders are tried wherever a moment survives, and the relaxation keeps the starting symmetry unless such an order lowers it. All this is at 0 K, for perfectly ordered crystals, without zero-point energy, spin–orbit coupling, a Hubbard U or long-range dispersion forces.", "caveats": ["Its PAW files were made for PBE, and in tests two programs' LDA formation energies typically differed by 0.01 eV per atom, and by 0.02 in oxides."]}, "values": {"volume_Å3_per_atom": 17.16, "density_g_per_cm3": 11.3, "formation_energy_eV_per_atom": -0.504, "band_gap_eV": 0.0, "magnetic_order": "none"}, "structure": {"cell": {"a": 6.652, "b": 4.014, "c": 5.141}, "sites": [["Lu", "4c", 0.1796, 0.25, 0.1328], ["Ni", "4c", 0.0374, 0.25, 0.63]], "relaxed_in": "LDA", "starting_structure": "a calculated one from the Materials Project", "before_relaxation": {"space_group": "Pnma", "cell": {"a": 6.887, "b": 4.015, "c": 5.297}, "sites": [["Lu", "4c", 0.1798, 0.25, 0.1321], ["Ni", "4c", 0.0355, 0.25, 0.626]]}}, "notes_on_the_results": {"notes": ["Relaxed LuNi: space group Pnma, 8 atoms in the primitive cell, 17.16 Å³ per atom, 11.30 g/cm³", "Neighbours: Lu has 7 Ni at 2.73 to 2.76 Å and 8 Lu (4 at 3.39, 2 at 3.41 and 2 at 3.54 Å). Ni has 2 Ni at 2.46 Å (109° apart) and 7 Lu at 2.73 to 2.76 Å.", "Formation energy: −0.504 eV per atom, from hcp Lu (space group P6_3/mmc) and ferromagnetic fcc Ni (space group Fm-3m).", "Magnetism: no moments. No lower state came from starting with parallel or opposed spins.", "Band gap (LDA): none, so it is a metal. The density of states at the Fermi level, averaged over about 0.1 eV, is 0.67 per eV per atom."]}, "run_times": {"this_calculation": ["LDA single point, 10 runs (8 atoms): from 7 s (72 k-points, spin-polarised) to 36 s (630 k-points) on 4 vCPUs, summing to 3.2 min.", "LDA single point, 2 runs (16 atoms, 144 k-points, spin-polarised, light settings): 10 to 13 s each on 16 vCPUs.", "LDA relaxation (8 atoms, 280 k-points, 7 steps): 16 s on 4 vCPUs (AMD EPYC).", "LDA single point with band energies (8 atoms, 320 k-points, bands at 290 k-points): 31 s on 4 vCPUs (AMD EPYC).", "Together these used 22 vCPU-minutes."]}}